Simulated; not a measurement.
{"material": "amorphous Ho₀.₉Ta₀.₁O₁.₆ on 4H-SiC", "family": "amorphous insulators on GaN and silicon carbide", "design": {"channel": "4H-SiC", "host": "Ho", "guest": "Ta", "share": 0.1, "nitrogen": 0}, "what": "one cell of amorphous Ho₀.₉Ta₀.₁O₁.₆", "formula": "Ho34Ta4O61", "method": "Quenched from the melt with the learned potential PET-MAD, which also gave the vibrations, and relaxed with its cell in r²SCAN (our DFT code). The gap with vibrations is from one snapshot, so its difference from the gap at rest is noisy. A gap is at Γ. It passes over one filled level for every 20 anions, and up to as many empty ones that are spread over fewer than ten atoms. The optical permittivity is from r²SCAN in VASP.", "check_against_measurements": {"summary": "Barriers for holes were compared with 18 photoemission values from three groups, mostly of simple oxides on GaN. A change of insulator within one group's values was 0.63 eV off, against 1.03 eV for predicting no change, but among the metal oxides alone it was hardly better than predicting no change. Barriers for electrons failed the same check (1.6 eV off, no better than no change), and oxynitrides, the interface's own dipole and the other properties are unchecked.", "properties": {"barrier for holes": {"bar": "missed, with an error in a change of 0.63 eV, where 0.5 was allowed and predicting no change gives 1.03", "least_change_taken_as_resolved": "0.65 eV"}}, "failed": {"barrier for electrons": "an error in a change of 1.63 eV, against a bar of 0.50 and 1.60 for predicting no change"}}, "known_limit": "Against 12 measured cases on GaN and SiC, ten of this method's conduction edges were within about 0.8 eV, as often high as low. MgO's was about 3 eV too low, and that of an oxide of Al and Ti 1.5 eV too high. So a change in the barrier for electrons between insulators was no better than predicting none. Where our DFT code holds a lanthanide's 4f shell in the core, it uses pslibrary's PAW files with an added f projector. That projector was set by agreement with VASP, so a repeat in VASP isn't wholly independent.", "caveats": ["The learned potential treated Ho as Y. DFT has Ho with its 4f shell in the core, so the edges leave out any 4f levels.", "By our own rule, a cell is partly crystallised if its cations' strongest Bragg peak is over half a perfect crystal's. Glassy ones have 0.15 to 0.4 of it, and some lie between.", "The hybrid's gaps of these glasses can miss those of real films by about 2 eV either way. Silica's is 9.9 eV against a measured 8.9 (Afanas'ev and Stesmans, 2000), and MgO's barriers on GaN are 2.3 eV for holes and 0.1 for electrons, against a measured 1.2 and 2.8 (Supardan and colleagues, 2019)."], "quench_ps": 13.8, "partly_crystallised": false, "density_g_cm3": 8.546, "optical_permittivity_zz": 3.821, "gap_ev": {"r2scan": 4.216, "hse06": 5.228, "dielectric_dependent_pbe0": 6.069, "dielectric_dependent_pbe0_with_vibrations": 5.727}, "cations": {"Ho": {"anions_around": 6.588, "median_bond_angstrom": 2.282}, "Ta": {"anions_around": 5.75, "median_bond_angstrom": 1.984}}, "largest_force_left_ev_angstrom": 0.307, "structure_from_learned_potential": {"lattice_angstrom": [[11.413, 0.0, 0.0], [0.0, 11.413, 0.0], [0.0, 0.0, 11.413]], "sites_fractional": [["O", 0.1793, 0.0599, 0.3922], ["Ho", 0.378, 0.8486, 0.9187], ["O", 0.8535, 0.1413, 0.5044], ["O", 0.4603, 0.1778, 0.1447], ["Ho", 0.4242, 0.4118, 0.7997], ["Ho", 0.9843, 0.055, 0.3862], ["O", 0.2293, 0.3904, 0.2131], ["Ho", 0.0459, 0.7568, 0.4539], ["O", 0.7662, 0.0039, 0.724], ["O", 0.8679, 0.3995, 0.9812], ["Ho", 0.8928, 0.2719, 0.1504], ["O", 0.041, 0.6317, 0.314], ["O", 0.0201, 0.8788, 0.279], ["O", 0.7668, 0.9502, 0.0554], ["O", 0.6656, 0.1677, 0.9044], ["Ho", 0.4518, 0.575, 0.1059], ["Ho", 0.6297, 0.811, 0.0937], ["Ho", 0.1604, 0.4037, 0.6265], ["O", 0.3406, 0.312, 0.4017], ["Ho", 0.328, 0.2722, 0.0384], ["O", 0.2302, 0.1242, 0.1428], ["O", 0.9263, 0.7749, 0.7507], ["Ta", 0.3204, 0.468, 0.3262], ["Ho", 0.8741, 0.5818, 0.0688], ["O", 0.4793, 0.4568, 0.2645], ["O", 0.3228, 0.2976, 0.6564], ["O", 0.5831, 0.4719, 0.9106], ["O", 0.2503, 0.9816, 0.8628], ["O", 0.7168, 0.2176, 0.1991], ["Ho", 0.5192, 0.8606, 0.6456], ["Ta", 0.8878, 0.8923, 0.1728], ["O", 0.9744, 0.9261, 0.5359], ["Ho", 0.6181, 0.0983, 0.0782], ["O", 0.4542, 0.7179, 0.7595], ["O", 0.0574, 0.6177, 0.0515], ["O", 0.5916, 0.9628, 0.2476], ["O", 0.1811, 0.2186, 0.9238], ["O", 0.7588, 0.4979, 0.7127], ["O", 0.6282, 0.2456, 0.4327], ["Ho", 0.9084, 0.52, 0.3853], ["Ho", 0.1303, 0.8565, 0.7415], ["Ho", 0.2692, 0.148, 0.7635], ["Ho", 0.9695, 0.0973, 0.6682], ["O", 0.0092, 0.9948, 0.8242], ["O", 0.2235, 0.8166, 0.4065], ["O", 0.5495, 0.9558, 0.8179], ["Ho", 0.5309, 0.8144, 0.3639], ["O", 0.3053, 0.6128, 0.227], ["Ho", 0.7929, 0.3129, 0.5741], ["Ho", 0.1815, 0.5671, 0.9036], ["O", 0.8696, 0.6737, 0.5109], ["O", 0.9696, 0.4349, 0.5466], ["O", 0.4924, 0.9479, 0.0466], ["O", 0.4934, 0.701, 0.51], ["O", 0.7297, 0.4595, 0.4463], ["O", 0.2636, 0.8707, 0.1028], ["O", 0.6365, 0.2577, 0.6906], ["Ho", 0.8597, 0.8897, 0.8873], ["Ho", 0.1964, 0.2235, 0.2984], ["O", 0.3239, 0.8557, 0.6211], ["O", 0.3343, 0.4678, 0.9812], ["O", 0.5063, 0.0823, 0.6352], ["Ho", 0.4774, 0.273, 0.5525], ["O", 0.7623, 0.7118, 0.9592], ["O", 0.8669, 0.2512, 0.7482], ["Ta", 0.2668, 0.9501, 0.4881], ["O", 0.1194, 0.6907, 0.6197], ["Ho", 0.7245, 0.3547, 0.8514], ["Ho", 0.0091, 0.2943, 0.8732], ["O", 0.6762, 0.7382, 0.6795], ["Ta", 0.626, 0.093, 0.759], ["O", 0.5601, 0.6947, 0.2238], ["O", 0.5056, 0.7103, 0.9888], ["O", 0.4146, 0.2363, 0.8733], ["Ho", 0.1216, 0.0377, 0.0012], ["O", 0.8375, 0.0183, 0.2736], ["Ho", 0.1504, 0.7308, 0.1816], ["O", 0.0494, 0.4738, 0.7949], ["Ho", 0.3783, 0.0036, 0.1893], ["O", 0.5059, 0.4588, 0.6221], ["O", 0.1775, 0.0218, 0.6207], ["O", 0.0083, 0.233, 0.3009], ["O", 0.4092, 0.9741, 0.4057], ["O", 0.9911, 0.8817, 0.0426], ["Ho", 0.8083, 0.8445, 0.5945], ["Ho", 0.3241, 0.6535, 0.6146], ["Ho", 0.6844, 0.0709, 0.3799], ["Ho", 0.9349, 0.5883, 0.6862], ["O", 0.097, 0.2365, 0.7011], ["Ho", 0.6374, 0.5776, 0.5667], ["O", 0.9713, 0.1647, 0.0223], ["O", 0.8253, 0.4559, 0.2178], ["O", 0.2589, 0.5231, 0.471], ["O", 0.2748, 0.5156, 0.737], ["O", 0.6568, 0.9047, 0.4868], ["Ho", 0.6187, 0.6488, 0.8435], ["O", 0.8162, 0.7492, 0.1917], ["Ho", 0.6508, 0.3726, 0.2923], ["O", 0.2194, 0.7423, 0.864]]}, "structure_after_r2scan": {"lattice_angstrom": [[11.11, 0.58, 0.468], [0.58, 11.213, 0.254], [0.468, 0.254, 11.452]], "sites_fractional": [["O", 0.2531, 0.0125, 0.3266], ["Ho", 0.3583, 0.8346, 0.8987], ["O", 0.8539, 0.2567, 0.4939], ["O", 0.4254, 0.158, 0.1579], ["Ho", 0.4401, 0.3884, 0.7851], ["Ho", 0.05, 0.9953, 0.337], ["O", 0.2449, 0.3708, 0.1935], ["Ho", 0.0648, 0.6804, 0.4598], ["O", 0.6954, 0.9942, 0.7747], ["O", 0.8614, 0.3737, 0.9886], ["Ho", 0.9065, 0.2361, 0.1453], ["O", 0.0945, 0.5495, 0.3171], ["O", 0.0046, 0.8185, 0.2612], ["O", 0.7437, 0.9261, 0.0564], ["O", 0.6569, 0.1436, 0.9592], ["Ho", 0.465, 0.5286, 0.0768], ["Ho", 0.6369, 0.7604, 0.0837], ["Ho", 0.1702, 0.4358, 0.6201], ["O", 0.2478, 0.3487, 0.4261], ["Ho", 0.2984, 0.2616, 0.0335], ["O", 0.1888, 0.1263, 0.1295], ["O", 0.922, 0.7963, 0.7841], ["Ta", 0.2637, 0.4955, 0.3012], ["Ho", 0.8551, 0.5427, 0.0717], ["O", 0.4525, 0.4437, 0.2913], ["O", 0.3468, 0.3022, 0.647], ["O", 0.5752, 0.4562, 0.9067], ["O", 0.213, 0.9757, 0.8347], ["O", 0.7186, 0.2273, 0.2141], ["Ho", 0.5317, 0.8769, 0.6311], ["Ta", 0.8636, 0.8921, 0.1762], ["O", 0.9179, 0.0181, 0.4833], ["Ho", 0.6173, 0.0851, 0.139], ["O", 0.4611, 0.7297, 0.7556], ["O", 0.0394, 0.5886, 0.0443], ["O", 0.7286, 0.9883, 0.2773], ["O", 0.1669, 0.2161, 0.9101], ["O", 0.7522, 0.5199, 0.6985], ["O", 0.6132, 0.2729, 0.4528], ["Ho", 0.9496, 0.4017, 0.3927], ["Ho", 0.1106, 0.8385, 0.7468], ["Ho", 0.2691, 0.149, 0.7417], ["Ho", 0.9829, 0.1547, 0.6044], ["O", 0.9682, 0.0037, 0.724], ["O", 0.1518, 0.8507, 0.4501], ["O", 0.482, 0.9785, 0.9605], ["Ho", 0.6099, 0.8615, 0.3627], ["O", 0.2934, 0.6148, 0.1774], ["Ho", 0.7123, 0.3515, 0.6059], ["Ho", 0.1782, 0.5495, 0.8956], ["O", 0.8819, 0.7305, 0.5311], ["O", 0.9999, 0.5008, 0.5422], ["O", 0.5277, 0.8978, 0.2009], ["O", 0.5484, 0.7258, 0.4969], ["O", 0.7543, 0.4768, 0.4358], ["O", 0.2407, 0.8807, 0.0698], ["O", 0.6047, 0.2494, 0.7497], ["Ho", 0.849, 0.9804, 0.8917], ["Ho", 0.2282, 0.2117, 0.3049], ["O", 0.3031, 0.8383, 0.6243], ["O", 0.3337, 0.4426, 0.9636], ["O", 0.4524, 0.0339, 0.7238], ["Ho", 0.4377, 0.3658, 0.487], ["O", 0.7566, 0.6661, 0.9483], ["O", 0.8507, 0.2652, 0.7397], ["Ta", 0.2762, 0.9434, 0.4921], ["O", 0.1083, 0.6756, 0.6445], ["Ho", 0.7175, 0.3087, 0.8891], ["Ho", 0.9988, 0.2978, 0.8473], ["O", 0.6927, 0.7636, 0.6864], ["Ta", 0.5494, 0.0883, 0.8391], ["O", 0.6427, 0.5567, 0.1505], ["O", 0.4888, 0.7007, 0.9935], ["O", 0.408, 0.2092, 0.8737], ["Ho", 0.1112, 0.0351, 0.9977], ["O", 0.9302, 0.0452, 0.2012], ["Ho", 0.1257, 0.7313, 0.1105], ["O", 0.0453, 0.4782, 0.7975], ["Ho", 0.3552, 0.9818, 0.1568], ["O", 0.5216, 0.4773, 0.6069], ["O", 0.1943, 0.0769, 0.5621], ["O", 0.0364, 0.2153, 0.3243], ["O", 0.4438, 0.9527, 0.4564], ["O", 0.9784, 0.8799, 0.0334], ["Ho", 0.8288, 0.8973, 0.6293], ["Ho", 0.3805, 0.6432, 0.6059], ["Ho", 0.7498, 0.1176, 0.4131], ["Ho", 0.9263, 0.6189, 0.7154], ["O", 0.1047, 0.2631, 0.681], ["Ho", 0.7202, 0.6332, 0.5399], ["O", 0.9309, 0.1351, 0.9667], ["O", 0.8672, 0.4127, 0.2248], ["O", 0.2847, 0.5636, 0.4614], ["O", 0.2935, 0.5228, 0.7304], ["O", 0.6767, 0.96, 0.5119], ["Ho", 0.626, 0.635, 0.8268], ["O", 0.769, 0.7582, 0.2278], ["Ho", 0.6665, 0.412, 0.2891], ["O", 0.1957, 0.735, 0.8996]]}, "run_times": ["r²SCAN and HSE06 on the channel's crystal in our DFT code (8 atoms): 8 s on 16 vCPUs (Intel Xeon).", "melt, quench and vibrations of the glass with PET-MAD, 6 runs (99 atoms): 1,406 to 3,308 s each on 4 vCPUs (AMD EPYC).", "r²SCAN relaxation of the glass in our DFT code, 6 runs (99 atoms): 141 to 922 s each on 16 vCPUs (Intel Xeon).", "levels of the glass in our DFT code, once with HSE06 and twice with dielectric-dependent PBE0, 6 runs (99 atoms): 280 to 731 s each on 16 vCPUs (Intel Xeon).", "melt and quench of the insulator on the channel with PET-MAD, 10 runs (268 atoms): 1,017 to 1,616 s each on 16 vCPUs (AMD EPYC).", "r²SCAN relaxation of the stack in our DFT code, 10 runs (364 atoms): 247 to 545 s each on 16 vCPUs (Intel Xeon)."]}